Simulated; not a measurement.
{"property": "binding energies and charge levels of a defect pair", "host": "θ-Al₂O₃", "formula": "Al2O3", "space_group": "C2/m", "defect": "Mg on a site of Al next to a vacancy of Al", "symbol": "Mg_Al–v_Al", "method": "The defects' values and the gaps are calculated by DFT, and not measured. The main ones are the hybrid HSE06's, with PBE0's and r²SCAN's beside them where those were obtained. The program is the DFT code (and for some runs version 0.2.0), a plane-wave PAW code, at 420 eV, with one mean-value k-point in each supercell. In every functional the cell is held at r²SCAN's lattice, and the host's sites and the distances between them are r²SCAN's. At each charge r²SCAN relaxed many starts in the small cell (sites, bonds made or broken, spins and random moves), and the best of those in the main cell. HSE06 then relaxed the best few at the charges that might be stable, with further starts where a carrier might settle on one atom. PBE0, whose gap is wider, relaxed HSE06's lowest states again. Charged cells have Kumagai and Oba's correction (Phys. Rev. B 89, 195205), by our own code, with the static permittivity. Band edges are the perfect crystal's in the same functional, a hybrid's from a coarse mesh plus r²SCAN's change to a fine one, and they aren't shifted to the measured gap. As a check of the size, r²SCAN's lowest structures were relaxed again in the large cell. There is no spin–orbit coupling, dispersion term or vibrational energy. Each run's spin is collinear and fixed. Open shells with no net spin were tried only on dangling bonds in a covalent crystal, or where some moments had turned over by themselves. Holes on separate anions were mostly tried only with parallel spins, so their net spin is undecided.", "known_error": "Against 60 measured levels of pairs, most of them in Si and none a deep one in an oxide, this method's HSE06 missed by 0.09 eV on average and by at most 0.42, so close levels or spins may be in the wrong order, and 14 of the 60 came out metastable or at or beyond a band's edge. Against 18 measured binding energies HSE06 missed by 0.21 eV on average and by at most 0.74, nearly always binding too strongly. Other functionals' values weren't checked against measurements. Levels in wide-gap oxides and nitrides are probably less sure, since they move with the share of exact exchange. The large cell moved about 95% of r²SCAN's levels and bindings by 0.09 eV or less, though it tends to move a layered host's further. Searching 61 defects again, with three times the random moves, found a lower state in HSE06 for 5 of them, by 0.2 to 0.5 eV, and at 7 of 183 stable charges.", "definitions": "The two parts are nearest neighbours of their kinds of site, and an interstitial lies beside its partner or on an atom beside it. A binding energy is the separate parts' energy less the pair's, so it's positive where they attract. At a fixed charge the parts share it in the cheapest way that their counted states allow, which may leave a hole (h⁺) or an electron (e⁻) to the crystal. At a given Fermi level each has its own stable charge, and electrons come and go at that level. A neutral defect is the lowest of its neutral state and its charged ones with their carriers given to the crystal, at the band's edge or self-trapped. Each charge has the lowest sites, shape and spin that were found for it, so a level may join states on unlike sites. Levels are thermodynamic. Stable charges, structures and unlabelled values are HSE06's. A level at or just beyond an edge is of a localised state, and may lie inside the real gap, above all where HSE06's is too narrow. Another functional's values are for the same charges, from its own valence band, and may lie outside its own gap. They're left out where no such state was obtained in it, or its lowest isn't counted. A state isn't counted if a carrier has over 30% of its weight spread on the far half of the atoms, so shallow, hydrogen-like levels are missing, and such a donor or acceptor shows as charged across the gap. Nor is one in which the host breaks down at an extreme charge, by joining its anions with more holes than the parts bring or by further atoms leaving their sites, though most that have a milder charge's shape do count, as do most pairs with v_O at +2. Such states weren't searched in full. A state's energy is its cell's less the perfect cell's, with its electrons exchanged at the valence band's top and no reservoir for its atoms. Its nearest atoms are in Å from its middle. An atom's moment is the spin in its share of the cell, which can be a neighbour's dangling bond's. A small v is a vacancy.", "notes_with_values_in_HSE06_unless_they_name_another_method": ["Some of these results are doubtful; see the notes after them."], "band_gap_eV": {"HSE06": 6.57, "PBE0": 7.32, "r2SCAN": 5.55}, "binding_energies": {"at_fixed_charge": [{"reaction": "Mg_Al(+1) + v_Al(+1) → Mg_Al–v_Al(+2)", "doubt": "Undecided, since in HSE06 it would move by -0.3 eV with the rearranged states that aren't counted.", "binding_eV": {"HSE06": 0.68, "PBE0": 0.69}}, {"reaction": "Mg_Al(0) + v_Al(+1) → Mg_Al–v_Al(+1)", "binding_eV": {"HSE06": 0.61, "PBE0": 0.61}}, {"reaction": "Mg_Al(-1) + v_Al(0) → Mg_Al–v_Al(-1)", "binding_eV": {"HSE06": -0.03, "PBE0": -0.04, "r2SCAN": -0.05, "r2SCAN_in_the_large_cell": 0.0}}, {"reaction": "Mg_Al(-1) + v_Al(-1) → Mg_Al–v_Al(-2)", "binding_eV": {"HSE06": -0.26, "PBE0": -0.28, "r2SCAN": -0.28, "r2SCAN_in_the_large_cell": -0.27}}, {"reaction": "Mg_Al(-1) + v_Al(-2) → Mg_Al–v_Al(-3)", "binding_eV": {"HSE06": -0.54, "PBE0": -0.54, "r2SCAN": -0.54, "r2SCAN_in_the_large_cell": -0.59}}, {"reaction": "Mg_Al(-1) + v_Al(-3) → Mg_Al–v_Al(-4)", "binding_eV": {"HSE06": -0.9, "PBE0": -0.91, "r2SCAN": -0.92, "r2SCAN_in_the_large_cell": -0.91}}], "by_fermi_level_in_HSE06": [{"fermi_level": "the valence band's top", "reaction": "Mg_Al(+1) + v_Al(+2) + e⁻ → Mg_Al–v_Al(+2)", "doubt": "Undecided, since in HSE06 it would move by -0.4 eV with the rearranged states that aren't counted.", "binding_eV": {"HSE06": 0.59}}, {"fermi_level": "mid-gap", "reaction": "Mg_Al(-1) + v_Al(-3) → Mg_Al–v_Al(-4)", "binding_eV": {"HSE06": -0.9}}, {"fermi_level": "the conduction band's bottom", "reaction": "Mg_Al(-1) + v_Al(-3) → Mg_Al–v_Al(-4)", "binding_eV": {"HSE06": -0.9}}], "between_neutral_defects_in_HSE06": {"binding_eV": {"HSE06": 0.11}, "with_their_carriers_in_the_crystal": []}}, "stable_charges_in_HSE06": [2, 1, -1, -2, -3, -4], "charge_transition_levels": [{"transition": "(+2/+1)", "above_valence_band_eV": {"HSE06": 0.25, "PBE0": 0.64}, "below_conduction_band_in_HSE06_eV": 6.32}, {"transition": "(+1/-1)", "above_valence_band_eV": {"HSE06": 1.03, "PBE0": 1.43, "r2SCAN": 0.01, "r2SCAN_in_the_large_cell": -0.01}, "below_conduction_band_in_HSE06_eV": 5.54}, {"transition": "(-1/-2)", "above_valence_band_eV": {"HSE06": 1.4, "PBE0": 1.79, "r2SCAN": 0.68, "r2SCAN_in_the_large_cell": 0.72}, "below_conduction_band_in_HSE06_eV": 5.17}, {"transition": "(-2/-3)", "above_valence_band_eV": {"HSE06": 2.16, "PBE0": 2.54, "r2SCAN": 1.43, "r2SCAN_in_the_large_cell": 1.43}, "below_conduction_band_in_HSE06_eV": 4.41}, {"transition": "(-3/-4)", "above_valence_band_eV": {"HSE06": 2.77, "PBE0": 3.17, "r2SCAN": 1.96, "r2SCAN_in_the_large_cell": 2.02}, "below_conduction_band_in_HSE06_eV": 3.8}], "levels_of_metastable_charges_between": [{"transition": "(+1/0)", "above_valence_band_eV": {"HSE06": 1.36, "r2SCAN": 0.04}, "below_conduction_band_in_HSE06_eV": 5.21}, {"transition": "(0/-1)", "above_valence_band_eV": {"HSE06": 0.7, "r2SCAN": -0.03}, "below_conduction_band_in_HSE06_eV": 5.87}], "parts_alone": {"Mg_Al": {"stable_charges_in_HSE06": [1, 0, -1], "charge_transition_levels": [{"transition": "(+1/0)", "above_valence_band_eV": {"HSE06": 0.18, "PBE0": 0.56}, "below_conduction_band_in_HSE06_eV": 6.39}, {"transition": "(0/-1)", "above_valence_band_eV": {"HSE06": 0.57, "PBE0": 0.95, "r2SCAN": 0.24, "r2SCAN_in_the_large_cell": 0.21}, "below_conduction_band_in_HSE06_eV": 6.0}]}, "v_Al": {"stable_charges_in_HSE06": [2, 1, 0, -1, -2, -3], "charge_transition_levels": [{"transition": "(+2/+1)", "above_valence_band_eV": {"HSE06": 0.08, "PBE0": 0.46}, "below_conduction_band_in_HSE06_eV": 6.49}, {"transition": "(+1/0)", "above_valence_band_eV": {"HSE06": 0.86, "PBE0": 1.25}, "below_conduction_band_in_HSE06_eV": 5.71}, {"transition": "(0/-1)", "above_valence_band_eV": {"HSE06": 1.17, "PBE0": 1.55, "r2SCAN": 0.45, "r2SCAN_in_the_large_cell": 0.44}, "below_conduction_band_in_HSE06_eV": 5.4}, {"transition": "(-1/-2)", "above_valence_band_eV": {"HSE06": 1.88, "PBE0": 2.29, "r2SCAN": 1.16, "r2SCAN_in_the_large_cell": 1.11}, "below_conduction_band_in_HSE06_eV": 4.69}, {"transition": "(-2/-3)", "above_valence_band_eV": {"HSE06": 2.4, "PBE0": 2.8, "r2SCAN": 1.58, "r2SCAN_in_the_large_cell": 1.7}, "below_conduction_band_in_HSE06_eV": 4.16}]}}, "states": [{"method": "HSE06", "charge": 2, "stable_for_fermi_levels_eV": [0.0, 0.25], "net_spin_μB": 2, "structure": "One Mg lies on a 4-fold site of Al, with 4 O at 1.84 to 2.02 Å. A 4-fold site of Al is empty, 3.47 Å from the Mg. Of the host's other atoms, these have drawn together: O–O from 2.70 to 1.46 Å and O–O from 2.70 to 1.46 Å. Its largest moments, in μB, are 0.92 on O and 0.82 on O.", "energy_eV": {"HSE06": -833.855}, "of_which_Kumagai_Oba_correction_eV": 0.551, "nearest_atoms": ["Mg 0.70 0.00 1.59", "O -1.05 -0.01 -3.31", "O 1.00 0.00 3.41", "O 2.10 0.00 0.33", "O -2.14 0.01 -0.27", "O 0.15 1.54 -0.66", "O 0.16 -1.55 -0.66", "O -0.20 1.60 0.76", "O -0.19 -1.61 0.76"], "next_state_found": {"method": "HSE06", "higher_by_eV": {"HSE06": 0.97}, "net_spin_μB": 4, "structure": "One Al lies between the sites, with 6 O at 1.83 to 2.01 Å. One Al lies between the sites, with 6 O at 1.79 to 1.96 Å. One Mg lies between the sites, with 6 O at 1.95 to 2.28 Å. A 4-fold site of Al is empty, 4.42 Å from the Al, 1.75 Å from the Al and 4.32 Å from the Mg. A 4-fold site of Al is empty, 1.84 Å from the Al, 1.75 Å from the Al and 1.84 Å from the Mg. A 4-fold site of Al is empty, 3.45 Å from the Al, 3.50 Å from the Al and 1.46 Å from the Mg. A 4-fold site of Al is empty, 1.66 Å from the Al, 4.32 Å from the Al and 4.35 Å from the Mg. Its largest moments, in μB, are 0.92 on O, 0.84 on O, 0.83 on O, -0.82 on O, 0.77 on O and 0.59 on O. With opposed moments it may be a broken-symmetry stand-in, in which case the true spin state and the gaps to other spins may differ."}}, {"method": "HSE06", "charge": 1, "stable_for_fermi_levels_eV": [0.25, 1.03], "net_spin_μB": 1, "structure": "One Mg lies on a 4-fold site of Al, with 4 O at 1.85 to 2.00 Å. A 4-fold site of Al is empty, 3.45 Å from the Mg. Of the host's other atoms, these have drawn together: O–O from 2.70 to 1.46 Å and O–O from 2.70 to 1.46 Å. Its largest moments, in μB, are 0.91 on O.", "energy_eV": {"HSE06": -833.608}, "of_which_Kumagai_Oba_correction_eV": 0.077, "nearest_atoms": ["Mg 0.68 0.00 1.59", "O -1.03 -0.01 -3.33", "O 1.01 0.00 3.41", "O 2.11 0.00 0.35", "O -2.13 0.01 -0.26", "O -0.16 1.61 0.75", "O -0.15 -1.61 0.74", "O 0.21 1.57 -0.66", "O 0.22 -1.57 -0.67"], "next_state_found": {"method": "HSE06", "higher_by_eV": {"HSE06": 0.52}, "net_spin_μB": 3, "structure": "One Al lies between the sites, with 6 O at 1.83 to 2.00 Å. One Al lies between the sites, with 6 O at 1.82 to 1.98 Å. One Mg lies between the sites, with 6 O at 1.94 to 2.32 Å. A 4-fold site of Al is empty, 4.40 Å from the Al, 1.67 Å from the Al and 4.30 Å from the Mg. A 4-fold site of Al is empty, 1.82 Å from the Al, 1.82 Å from the Al and 1.85 Å from the Mg. A 4-fold site of Al is empty, 3.43 Å from the Al, 3.45 Å from the Al and 1.42 Å from the Mg. A 4-fold site of Al is empty, 1.68 Å from the Al, 4.38 Å from the Al and 4.35 Å from the Mg. Its largest moments, in μB, are 0.90 on O, 0.83 on O, 0.83 on O, -0.81 on O, 0.63 on O and 0.33 on O. With opposed moments it may be a broken-symmetry stand-in, in which case the true spin state and the gaps to other spins may differ."}}, {"method": "HSE06", "charge": 0, "stable_for_fermi_levels_eV": null, "net_spin_μB": 2, "structure": "One Al lies between the sites, with 6 O at 1.81 to 2.04 Å. One Al lies between the sites, with 6 O at 1.83 to 2.09 Å. One Mg lies between the sites, with 6 O at 1.92 to 2.29 Å. A 4-fold site of Al is empty, 4.43 Å from the Al, 1.60 Å from the Al and 4.27 Å from the Mg. A 4-fold site of Al is empty, 1.89 Å from the Al, 1.89 Å from the Al and 1.80 Å from the Mg. A 4-fold site of Al is empty, 3.46 Å from the Al, 3.49 Å from the Al and 1.46 Å from the Mg. A 4-fold site of Al is empty, 1.61 Å from the Al, 4.39 Å from the Al and 4.32 Å from the Mg. Its largest moments, in μB, are -0.90 on O, 0.83 on O, 0.82 on O, 0.79 on O and 0.17 on O. With opposed moments it may be a broken-symmetry stand-in, in which case the true spin state and the gaps to other spins may differ.", "energy_eV": {"HSE06": -832.251}, "of_which_Kumagai_Oba_correction_eV": 0}, {"method": "HSE06", "charge": -1, "stable_for_fermi_levels_eV": [1.03, 1.4], "net_spin_μB": 3, "structure": "One Al lies between the sites, with 6 O at 1.85 to 1.95 Å. One Al lies between the sites, with 6 O at 1.80 to 1.99 Å. One Mg lies on a 6-fold site of Al, with 6 O at 1.99 to 2.15 Å. A 4-fold site of Al is empty, 1.76 Å from the Al, 4.44 Å from the Al and 3.16 Å from the Mg. A 4-fold site of Al is empty, 4.37 Å from the Al, 1.69 Å from the Al and 5.18 Å from the Mg. A 4-fold site of Al is empty, 1.73 Å from the Al, 1.81 Å from the Al and 5.17 Å from the Mg. Its largest moments, in μB, are 0.90 on O, 0.82 on O, 0.54 on O and 0.44 on O.", "energy_eV": {"HSE06": -831.548}, "of_which_Kumagai_Oba_correction_eV": 0.322, "nearest_atoms": ["Al 1.12 0.00 -0.94", "Al 0.40 0.00 1.89", "Mg -2.70 0.00 -1.97", "O 0.74 1.32 0.44", "O 0.75 -1.33 0.44", "O 0.07 1.39 3.08", "O 0.06 -1.40 3.08", "O 1.38 -1.39 -2.12", "O 1.38 1.41 -2.12", "O 2.09 0.00 2.49", "O -0.04 0.00 -4.34", "O -1.32 0.00 1.08", "O 3.00 0.00 -0.72", "O -0.80 0.00 -1.03", "O -2.36 -0.01 4.29", "O -4.67 0.00 -2.29", "O -2.35 -1.59 -3.12", "O -2.36 1.59 -3.12", "O -2.90 1.57 -0.54", "O -2.90 -1.58 -0.53"], "next_state_found": {"method": "HSE06", "higher_by_eV": {"HSE06": 0.0}, "net_spin_μB": 1, "structure": "One Al lies between the sites, with 6 O at 1.85 to 1.95 Å. One Al lies between the sites, with 6 O at 1.80 to 1.99 Å. One Mg lies on a 6-fold site of Al, with 6 O at 1.99 to 2.15 Å. A 4-fold site of Al is empty, 1.76 Å from the Al, 4.44 Å from the Al and 3.16 Å from the Mg. A 4-fold site of Al is empty, 4.37 Å from the Al, 1.69 Å from the Al and 5.18 Å from the Mg. A 4-fold site of Al is empty, 1.72 Å from the Al, 1.81 Å from the Al and 5.17 Å from the Mg. Its largest moments, in μB, are 0.90 on O, -0.82 on O, 0.54 on O and 0.44 on O. With opposed moments it may be a broken-symmetry stand-in, in which case the true spin state and the gaps to other spins may differ."}}, {"method": "HSE06", "charge": -2, "stable_for_fermi_levels_eV": [1.4, 2.16], "net_spin_μB": 2, "structure": "One Al lies between the sites, with 6 O at 1.85 to 1.95 Å. One Al lies between the sites, with 6 O at 1.81 to 2.01 Å. One Mg lies on a 6-fold site of Al, with 6 O at 1.99 to 2.14 Å. A 4-fold site of Al is empty, 1.76 Å from the Al, 4.46 Å from the Al and 3.16 Å from the Mg. A 4-fold site of Al is empty, 4.36 Å from the Al, 1.67 Å from the Al and 5.18 Å from the Mg. A 4-fold site of Al is empty, 1.72 Å from the Al, 1.83 Å from the Al and 5.17 Å from the Mg. Its largest moments, in μB, are 0.90 on O, 0.55 on O and 0.42 on O.", "energy_eV": {"HSE06": -830.146}, "of_which_Kumagai_Oba_correction_eV": 0.897, "nearest_atoms": ["Al 1.12 0.01 -0.94", "Al 0.39 0.00 1.90", "Mg -2.70 0.00 -1.98", "O 0.75 -1.32 0.44", "O 0.75 1.32 0.44", "O 1.38 -1.39 -2.12", "O 0.10 1.41 3.06", "O 0.10 -1.42 3.06", "O 1.38 1.41 -2.12", "O 2.11 0.00 2.48", "O -0.05 0.01 -4.35", "O -1.31 0.00 1.08", "O 3.00 0.00 -0.72", "O -0.80 0.00 -1.03", "O -2.35 -0.01 4.27", "O -4.66 -0.01 -2.30", "O -2.35 -1.59 -3.12", "O -2.36 1.59 -3.13", "O -2.90 1.57 -0.54", "O -2.90 -1.57 -0.53"], "next_state_found": {"method": "HSE06", "higher_by_eV": {"HSE06": 0.3}, "net_spin_μB": 2, "structure": "One Al lies between the sites, with 6 O at 1.85 to 1.96 Å. One Al lies between the sites, with 6 O at 1.81 to 2.02 Å. One Mg lies on a 6-fold site of Al, with 6 O at 1.93 to 2.06 Å. A 4-fold site of Al is empty, 1.74 Å from the Al, 4.44 Å from the Al and 3.42 Å from the Mg. A 4-fold site of Al is empty, 4.36 Å from the Al, 1.70 Å from the Al and 3.26 Å from the Mg. A 4-fold site of Al is empty, 1.75 Å from the Al, 1.80 Å from the Al and 3.34 Å from the Mg. Its largest moments, in μB, are 0.90 on O, 0.65 on O and 0.31 on O."}}, {"method": "HSE06", "charge": -3, "stable_for_fermi_levels_eV": [2.16, 2.77], "net_spin_μB": 1, "structure": "One Al lies between the sites, with 6 O at 1.80 to 2.08 Å. One Al lies between the sites, with 6 O at 1.85 to 1.98 Å. One Mg lies on a 6-fold site of Al, with 6 O at 1.98 to 2.18 Å. A 4-fold site of Al is empty, 4.50 Å from the Al, 1.65 Å from the Al and 5.08 Å from the Mg. A 4-fold site of Al is empty, 1.91 Å from the Al, 1.84 Å from the Al and 3.05 Å from the Mg. A 4-fold site of Al is empty, 1.58 Å from the Al, 4.42 Å from the Al and 6.33 Å from the Mg. Its largest moments, in μB, are 0.89 on O.", "energy_eV": {"HSE06": -827.99}, "of_which_Kumagai_Oba_correction_eV": 1.919, "nearest_atoms": ["Al 0.91 0.01 -1.61", "Al 0.16 -0.01 1.38", "Mg -3.52 0.00 0.24", "O 0.49 -1.31 -0.06", "O 0.49 1.31 -0.06", "O 2.55 0.00 -0.87", "O -0.16 1.41 2.52", "O -0.16 -1.44 2.52", "O 1.11 -1.43 -2.76", "O 1.11 1.44 -2.76", "O -0.85 0.01 -2.14", "O 2.08 0.00 1.56", "O -1.69 -0.01 1.13", "O 1.29 0.00 4.72", "O 3.56 0.00 -3.96", "O -3.28 -1.60 -0.91", "O -3.29 1.60 -0.92", "O -5.54 0.00 -0.07", "O -3.79 1.57 1.68", "O -3.79 -1.57 1.71"], "next_state_found": {"method": "HSE06", "higher_by_eV": {"HSE06": 0.04}, "net_spin_μB": 1, "structure": "One Al lies between the sites, with 6 O at 1.85 to 1.93 Å. One Al lies between the sites, with 6 O at 1.79 to 2.11 Å. One Al lies between the sites, with 6 O at 1.79 to 2.13 Å. One Mg lies on a 6-fold site of Al, with 6 O at 1.97 to 2.17 Å. A 4-fold site of Al is empty, 4.36 Å from the Al and 1.56 Å from the Al. A 4-fold site of Al is empty, 1.77 Å from the Al, 4.53 Å from the Al and 1.94 Å from the Al. A 4-fold site of Al is empty, 4.33 Å from the Al and 1.56 Å from the Al. A 4-fold site of Al is empty, 1.72 Å from the Al, 1.94 Å from the Al and 4.53 Å from the Al. Its largest moments, in μB, are 0.49 on O and 0.49 on O."}}, {"method": "HSE06", "charge": -4, "stable_for_fermi_levels_eV": [2.77, 6.57], "net_spin_μB": 0, "structure": "One Al lies between the sites, with 6 O at 1.84 to 1.97 Å. One Al lies between the sites, with 6 O at 1.81 to 2.05 Å. One Mg lies on a 6-fold site of Al, with 6 O at 1.98 to 2.18 Å. A 4-fold site of Al is empty, 1.70 Å from the Al, 4.51 Å from the Al and 3.04 Å from the Mg. A 4-fold site of Al is empty, 4.38 Å from the Al, 1.58 Å from the Al and 5.20 Å from the Mg. A 4-fold site of Al is empty, 1.79 Å from the Al, 1.92 Å from the Al and 5.11 Å from the Mg.", "energy_eV": {"HSE06": -825.217}, "of_which_Kumagai_Oba_correction_eV": 3.159, "nearest_atoms": ["Al 1.06 0.01 -0.98", "Al 0.32 -0.01 1.96", "Mg -2.59 0.00 -2.03", "O 0.75 -1.31 0.45", "O 0.75 1.31 0.45", "O -1.34 0.00 1.24", "O 0.12 1.43 3.12", "O 1.42 -1.42 -2.09", "O 0.12 -1.44 3.12", "O 1.42 1.45 -2.09", "O -0.77 0.00 -1.14", "O 2.08 0.00 2.50", "O 3.01 0.01 -0.71", "O -0.09 0.01 -4.38", "O -2.37 -1.62 -3.13", "O -2.38 1.62 -3.14", "O -2.36 0.00 4.30", "O -4.62 -0.01 -2.29", "O -2.89 1.56 -0.54", "O -2.89 -1.56 -0.53"], "next_state_found": {"method": "HSE06", "higher_by_eV": {"HSE06": 0.06}, "net_spin_μB": 0, "structure": "One Al lies between the sites, with 6 O at 1.81 to 2.07 Å. One Al lies between the sites, with 6 O at 1.84 to 1.99 Å. One Mg lies on a 6-fold site of Al, with 6 O at 1.98 to 2.18 Å. A 4-fold site of Al is empty, 4.49 Å from the Al, 1.64 Å from the Al and 5.08 Å from the Mg. A 4-fold site of Al is empty, 1.91 Å from the Al, 1.85 Å from the Al and 3.05 Å from the Mg. A 4-fold site of Al is empty, 1.59 Å from the Al, 4.43 Å from the Al and 6.34 Å from the Mg."}}], "search": {"charges_tried": [-6, -5, -4, -3, -2, -1, 0, 1, 2], "r2SCAN_relaxations_in_the_small_cell": 679, "r2SCAN_relaxations_in_the_main_cell": 73, "HSE06_relaxations": 50}, "host_crystal": {"lattice": "relaxed in r²SCAN", "primitive_cell_Å": ["0.0000 2.9092 0.0000", "-1.3529 0.0000 5.4543", "5.9033 -1.4546 -0.0127"], "atoms_Å": ["Al 0.6674 0.0000 1.6106", "Al 3.8830 1.4546 3.8310", "Al 3.7904 0.0000 0.9883", "Al 0.7599 1.4546 4.4533", "O 1.0732 0.0000 3.3170", "O 3.4771 1.4546 2.1246", "O 1.9574 0.0000 0.3608", "O 2.5929 1.4546 5.0808", "O 4.8216 0.0000 4.1177", "O -0.2713 1.4546 1.3239"], "static_permittivity_in_r2SCAN_xx_yy_zz": [8.1, 8.5, 8.4], "supercells": {"small": {"atoms": 100, "nearest_image_Å": 10.2}, "main": {"atoms": 190, "nearest_image_Å": 12.9, "matrix": [[4, -1, 0], [1, -1, -2], [3, 2, 1]], "k_point": [0.188, 0.353, 0.25]}, "large": {"atoms": 380, "nearest_image_Å": 16.2}}}, "notes_on_the_results": {"notes_with_values_in_HSE06_unless_they_name_another_method": ["Mg_Al–v_Al(+2) is metastable: in r²SCAN the same atoms are 0.79 eV lower as another defect, which isn't counted and wasn't itself searched. There: One O lies 0.40 Å from a 4-fold site of Al, with 2 O at 1.34 to 1.40 Å. One Mg lies on a 6-fold site of Al, with 5 O at 1.95 to 2.08 Å. A 3-fold site of O is empty, 1.84 Å from the O and 1.97 Å from the Mg. Those two atoms are 3.21 Å apart. Of the host's other atoms, these have drawn together: Al–O from 3.21 to 2.01 Å.", "Mg_Al–v_Al(+2) has more bonds between the host's anions than at -4, so its further holes may be held by the rearranged host as much as by the defect.", "Mg_Al–v_Al(+1) has more bonds between the host's anions than at -4, so its further holes may be held by the rearranged host as much as by the defect.", "Mg_Al–v_Al(0) has another spin within 0.1 eV, so its spin is undecided.", "Mg_Al–v_Al(-1) has another spin within 0.1 eV, so its spin is undecided.", "Mg_Al–v_Al(-3) fits a point charge poorly, so its correction may be off by 0.2 eV, by a rough estimate.", "Mg_Al–v_Al(-4) has a charge correction of 3.2 eV, so its energy is less sure.", "Mg_Al–v_Al(-4) fits a point charge poorly, so its correction may be off by 0.2 eV, by a rough estimate.", "In r²SCAN, at some Fermi levels, the atoms of Mg_Al–v_Al are lower as another defect of charge +2, which isn't counted. There: One O lies 0.40 Å from a 4-fold site of Al, with 2 O at 1.34 to 1.40 Å. One Mg lies on a 6-fold site of Al, with 5 O at 1.95 to 2.08 Å. A 3-fold site of O is empty, 1.84 Å from the O and 1.97 Å from the Mg. Those two atoms are 3.21 Å apart. Of the host's other atoms, these have drawn together: Al–O from 3.21 to 2.01 Å.", "v_Al(+2) is metastable: in r²SCAN the same atoms are 0.39 eV lower as another defect, which isn't counted and wasn't itself searched. There: One O lies 0.40 Å from a 4-fold site of Al, with 2 O at 1.38 to 1.43 Å. A 3-fold site of O is empty, 1.81 Å from the O. Of the host's other atoms, these have drawn together: Al–O from 3.21 to 2.02 Å. Its largest moments, in μB, are 0.37 on O, 0.29 on O and 0.16 on O.", "v_Al(+2) has another spin within 0.1 eV, so its spin is undecided.", "v_Al(+2) has more bonds between the host's anions than at -3, so its further holes may be held by the rearranged host as much as by the defect.", "v_Al(+1) has more bonds between the host's anions than at -3, so its further holes may be held by the rearranged host as much as by the defect.", "v_Al(0) has another spin within 0.1 eV, so its spin is undecided.", "v_Al(-3) fits a point charge poorly, so its correction may be off by 0.2 eV, by a rough estimate.", "v_Al(+2) has a state in which atoms of the host have joined or left their sites to take the further holes, which isn't counted. It would lie under the less positive charges for a Fermi level below 0.49 eV. The state that is given lies 0.40 eV above it."]}, "run_times": ["search of many r²SCAN relaxations, four at a time, in the small cell, 13 runs (99 to 100 atoms): 790 to 2,860 s each on 16 vCPUs (AMD EPYC, Intel Xeon).", "r²SCAN relaxation, in the main cell, 74 runs: 31 to 338 s each on 8 vCPUs (AMD EPYC, Intel Xeon).", "HSE06 band edges, in the primitive cell (10 atoms): 11 s on 32 vCPUs (AMD EPYC).", "r²SCAN band edges, in the primitive cell, 2 runs (10 atoms): 6 to 38 s each on 32 vCPUs (AMD EPYC).", "HSE06 relaxation, in the main cell, 51 runs: 5 to 264 s each on one H100.", "r²SCAN relaxation, in the large cell, 7 runs: 4 to 17 s each on one H100.", "PBE0 relaxation, in the main cell, 7 runs: 5 to 9 s each on one H100.", "PBE0 band edges, in the primitive cell (10 atoms): 12 s on 32 vCPUs (AMD EPYC)."]}